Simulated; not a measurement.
{"formula": "KLi3Cu4F12", "space_group": "C2/m", "property": "electric field gradients and quadrupole couplings", "method": {"name": "r²SCAN+U (U = 3 eV on Cu)", "program": "dft", "known_error": "In our tests on 74 crystals, none a known magnet or with a U, 83 quadrupole couplings lay typically 10% from the measured ones, but small ones can be far off, and in four salts with nearly degenerate d orbitals Fe's Mössbauer splittings were mostly 1.6 to 3 times too large."}, "notes": ["The gradients are for atoms at rest. Vzz is the tensor's principal value of largest size. A coupling is the size of eQVzz/h, for the isotope's tabulated quadrupole moment Q (Stone, IAEA, INDC(NDS)-0833, 2021). A site's number counts its element's sites in the structure's order.", "The gradients are those of the magnetic state, whose order, uneven filling of the orbitals or slight distortion can give a site a gradient or an asymmetry that the structure's symmetry forbids. Where it makes a site's atoms differ, the largest is given. An NQR line leaves out the hyperfine field of that order, which would split it.", "The remaining notes are on the crystal's structure and ground state.", "In our tests on five chlorides and bromides, the gap in r²SCAN with a U was up to 1.5 eV too narrow. We have tested no fluoride, whose gap may be several eV too narrow.", "r²SCAN+U can choose the wrong magnetic order, or give one to a crystal that really has none.", "With a U, an order of the d orbitals can distort a crystal far more than it really does."], "caution": "Some of these results are doubtful; see the notes after them.", "structure": {"cell": {"a": 10.715, "b": 7.432, "c": 7.693, "beta": 134.09}, "sites": [["K", "2a", 0, 0, 0], ["Li", "2b", 0, 0.5, 0], ["Li", "2c", 0, 0, 0.5], ["Li", "2d", 0, 0.5, 0.5], ["Cu", "4e", 0.25, 0.25, 0], ["Cu", "4f", 0.25, 0.25, 0.5], ["F", "4i", 0.1719, 0, 0.8632], ["F", "4i", 0.1862, 0, 0.5006], ["F", "8j", 0.0226, 0.3132, 0.8454], ["F", "8j", 0.1836, 0.3188, 0.6626]], "relaxed_in": "r²SCAN+U (U = 3 eV on Cu)", "starting_structure": "a calculated one from the Alexandria database"}, "values": {"sites": {"K": {"Vzz_1e21_V_per_m2": 0.95, "asymmetry": 0.34, "isotope": "39K", "quadrupole_coupling_size_MHz": 1.39, "highest_NQR_line_MHz": 0.706}, "Li1": {"Vzz_1e21_V_per_m2": 0.32, "asymmetry": 0.03, "isotope": "7Li", "quadrupole_coupling_size_MHz": 0.306, "highest_NQR_line_MHz": 0.153}, "Li2": {"Vzz_1e21_V_per_m2": 0.26, "asymmetry": 0.01, "isotope": "7Li", "quadrupole_coupling_size_MHz": 0.248, "highest_NQR_line_MHz": 0.124}, "Li3": {"Vzz_1e21_V_per_m2": 0.31, "asymmetry": 0.04, "isotope": "7Li", "quadrupole_coupling_size_MHz": 0.298, "highest_NQR_line_MHz": 0.149}, "Cu1": {"Vzz_1e21_V_per_m2": -21.5, "asymmetry": 0.91, "Vzz_axis": "at 90° to its shortest bond (to F)", "isotope": "63Cu", "quadrupole_coupling_size_MHz": 114, "highest_NQR_line_MHz": 64.5}, "Cu2": {"Vzz_1e21_V_per_m2": -22.5, "asymmetry": 0.68, "Vzz_axis": "at 89° to its shortest bond (to F)", "isotope": "63Cu", "quadrupole_coupling_size_MHz": 119, "highest_NQR_line_MHz": 64.2}, "F1": {"Vzz_1e21_V_per_m2": 9.14, "asymmetry": 0.61}, "F2": {"Vzz_1e21_V_per_m2": 9.87, "asymmetry": 0.39}, "F3": {"Vzz_1e21_V_per_m2": 9.77, "asymmetry": 0.29}, "F4": {"Vzz_1e21_V_per_m2": 9.72, "asymmetry": 0.34}}}, "ground_state": {"method": "r²SCAN+U", "program": "dft", "energy_above_hull_meV_per_atom": 31, "magnetic_order": "antiferromagnetic"}, "notes_on_the_results": {"notes": ["By Löwdin's projections, Cu1's d orbitals hold 9.16 electrons, and dxy + dx²−y² − (dxz + dyz)/2 − dz² is −0.69, with z along the axis of Vzz; Cu2's d orbitals hold 9.16 electrons, and dxy + dx²−y² − (dxz + dyz)/2 − dz² is −0.72, with z along the axis of Vzz. These counts move charge from anions to cations, so they compare only between sites with like neighbours, and to about 0.03 electron. A positive imbalance makes Vzz more positive, but uneven p orbitals, which aren't counted, often outweigh it.", "Where the asymmetry is near 1, Vzz's sign and axis say little.", "The remaining notes are on the crystal's structure and ground state.", "The crystal's relaxation began in space group Im-3 with 20 atoms in the primitive cell, and didn't keep that symmetry.", "The electrons with a U may settle in several states, and this is the lowest that a search found in this cell."]}, "run_times": {"this_property": ["r²SCAN+U single point with electric field gradients (40 atoms, 108 k-points, spin-polarised): 2.4 min on 16 vCPUs (Intel Xeon).", "r²SCAN+U single point (40 atoms, 108 k-points, spin-polarised): 88 s on 16 vCPUs (Intel Xeon).", "Together these used 62 vCPU-minutes."]}}